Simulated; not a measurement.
{"formula": "BaUBr6", "space_group": "Cc", "property": "orbital make-up of the electronic states", "method": {"name": "r²SCAN+rVV10, with Löwdin's projections of the states", "program": "our DFT code", "known_error": "In our tests on 61 crystals, our DFT code and VASP agreed within 0.05 eV on a centre and 1 point on a share nine times in ten, but another choice of orbitals often changes a share by 10 to 60% of itself, and typically moves a centre by 0.1 eV, or by 0.3 for an early metal's d and 0.7 for a metal's p."}, "notes": ["Our DFT code projects the states on free atoms' orbitals, made orthogonal by Löwdin's method, and our own script averages over energy, so counts and shares are approximate.", "A shell's centre is the mean energy of the middle 80% of its filled states, over all its element's atoms, and its marks are the means around their 10% and 90% points. Its count includes its share of the bonds, so a formally empty shell has one too.", "Energies are from the valence-band top, and states are counted down to −12 eV, or −17 for Ba 5p, U 6d and Br 4p. A shell may have gaps between its marks, so its centre is a mean and needn't be a level. Weight in a distant band can pull a mark far out, and the centre too.", "In reality the 5f states of U are much changed by spin–orbit coupling and by correlation, which are left out, so their figures are only a rough guide.", "The shares of the highest filled and the lowest empty state are means over any states that are degenerate with them. Those within 0.3 eV can differ, since a flatter band nearby can outweigh that state.", "The rest of the states lies in shells that aren't named, such as most elements' outer s, or in no orbital, as between the atoms. Most metals' empty p shells aren't projected on, so their neighbours' counts and shares take in part of that weight.", "The empty d shell of Ba is projected on for the shares, and not for the counts.", "The d shells of Ba and U are wide enough to take in part of the neighbours' states, so their weight in the filled states can be too high.", "These states are calculated without spin–orbit coupling, which would split Ba 5p and Br 4p.", "The remaining notes are on the crystal's structure and ground state.", "A partly filled 5f shell has several states in r²SCAN, and a calculation can end in one that is up to 0.1 eV per atom above the lowest, with another gap and another ranking of the magnetic orders.", "The ground state's moments on uranium are the spins alone, without the orbital moments that spin–orbit coupling brings. The real moments on uranium, and their order, may be quite different, or they may vanish.", "r²SCAN puts the filled 5f levels of uranium too high and the empty ones too low, so the real gap may be much wider than r²SCAN's, as it was by 1.5 to 2 eV in our tests of three dioxides.", "r²SCAN+rVV10 can choose the wrong magnetic order, or give one to a crystal that really has none."], "caution": "The crystal's structure or ground state is in some doubt; see the notes after the results.", "structure": {"cell": {"a": 7.825, "b": 12.887, "c": 12.254, "beta": 101.87}, "sites": [["Ba", "4a", 0, 0.0778, 0], ["U", "4a", 0.0288, 0.4178, 0.0857], ["Br", "4a", 0.0821, 0.4127, 0.457], ["Br", "4a", 0.1857, 0.2937, 0.9469], ["Br", "4a", 0.2038, 0.1236, 0.4487], ["Br", "4a", 0.3748, 0.448, 0.215], ["Br", "4a", 0.3551, 0.0559, 0.1944], ["Br", "4a", 0.459, 0.256, 0.6981]], "relaxed_in": "r²SCAN+rVV10", "starting_structure": "a guess, made by putting other elements into another crystal's structure, and relaxing or resizing it with learned potentials"}, "values": {"filled_shells": {"Ba 5p": {"electrons_per_atom": 6.0, "centre_eV": -12.62, "lower_mark_eV": -13.2, "upper_mark_eV": -12.6}, "U 6d": {"electrons_per_atom": 2.2, "centre_eV": null, "lower_mark_eV": null, "upper_mark_eV": -2.4}, "U 5f": {"electrons_per_atom": 2.8, "centre_eV": -0.72, "lower_mark_eV": -2.4, "upper_mark_eV": 0.0}, "Br 4p": {"electrons_per_atom": 5.4, "centre_eV": -2.49, "lower_mark_eV": -3.6, "upper_mark_eV": -1.6}}, "shares_within_0.3_eV_of_the_valence_band_top_percent": {"U 5f": 88, "Br 4p": 11, "the rest": 1}, "shares_within_0.3_eV_of_the_conduction_band_bottom_percent": {"U 5f": 90, "Br 4p": 9, "the rest": 1}, "shares_of_the_highest_filled_state_percent": {"U 5f": 87, "Br 4p": 13, "the rest": 1}, "shares_of_the_lowest_empty_state_percent": {"U 5f": 91, "Br 4p": 8, "Ba 5d": 1, "the rest": 1}}, "ground_state": {"method": "r²SCAN+rVV10", "program": "our DFT code", "energy_above_hull_meV_per_atom": 49, "magnetic_order": "antiferromagnetic", "kind_of_order_is_decided_in_this_method": false}, "notes_on_the_results": {"notes": ["Part of U 6d lies far down, among the s bands, which pull its lower mark down to −14.8 eV, and can pull its centre too, which comes out at −4.86 eV, so neither is given as a value.", "The highest energy at which Ba 5p holds most of the states is −12.54 eV, and the next band begins 8.50 eV above that.", "The remaining notes are on the crystal's structure and ground state.", "The crystal's relaxation moved far from the starting structure.", "The crystal's strongest bonds, judged by their lengths, formed layers before its relaxation, and now form a three-dimensional network."]}, "run_times": {"this_property": ["Our DFT code, r²SCAN+rVV10 single point with density of states, with its SCF unconverged, 2 runs (32 atoms, 75 k-points, 243-point k-mesh for the density of states, spin-polarised): 39 to 64 min each on 16 vCPUs.", "Our DFT code, r²SCAN+rVV10 single point with density of states, 2 runs (32 atoms, 75 k-points, 243-point k-mesh for the density of states, spin-polarised): 75 to 84 min each on 32 vCPUs (Intel Xeon).", "Our DFT code, r²SCAN+rVV10 single point with density of states, 2 runs (32 atoms, 147 k-points, 243-point k-mesh for the density of states, spin-polarised): 2.4 to 2.6 h each on 16 vCPUs (AMD EPYC).", "Together these used 192 vCPU-hours.", "Of these, the runs added for the analysis of the shells (methods run: r²SCAN+rVV10) used 103 vCPU-hours.", "Of these, the runs added for the analysis of the band edges (methods run: r²SCAN+rVV10) used 89 vCPU-hours.", "A calculation may also rest on runs that weren't added for it."]}}